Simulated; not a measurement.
{"formula": "AlSiPS", "space_group": "P3m1", "property": "one free layer's structure and bands, and the energy to peel it off the crystal", "method": {"name": "r²SCAN+rVV10", "program": "dft", "known_error": "In our tests its exfoliation energies lay within the wide scatter of measurements for three crystals and 35% under the one measurement for a fourth, the gaps of 11 monolayers were on average a fifth narrower than tunnelling spectra give on a substrate (which itself narrows them), and the ionisation energies of three dichalcogenides were within 0.15 eV of the usual values on a substrate, so that with the narrow gaps their affinities came out 0.4 to 0.6 eV too large, while wide-gap BN's ionisation energy was 1.5 eV too small."}, "notes": ["A layer's two faces differ, and the crystal's layers all point one way, so the free layer's energy includes that of the field across it, which the crystal lacks.", "Here k is in the reciprocal vectors of the layer's cell.", "The layer is polar, so its ionisation energies and affinities are for its lower face and then its upper one, by the heights in its structure.", "The layer's values leave out spin–orbit coupling.", "The layer was relaxed with about 14 Å of vacuum between its images, keeping its symmetry, and wasn't tested for distortions or unstable vibrations. Its cell is converged to about 0.3% by its stress, with any steps made between relaxations in fixed cells.", "The space group and the ground state are the bulk crystal's, as are the sizes of the errors in the later notes, though their warnings about the method hold for the layer too.", "The remaining notes are on the crystal's structure and ground state.", "The gap in r²SCAN+rVV10 is typically 20 to 30% too narrow, by our tests."], "caution": "Some of these results are doubtful; see the notes after them.", "values": {"exfoliation_energy_meV_per_Å2": 16.0, "exfoliation_energy_meV_per_atom": 44, "exfoliation_energy_from_a_better_stacking_meV_per_Å2": 17.3, "layer_band_gap_eV": 2.2, "layer_gap_is_direct": false, "layer_least_direct_gap_eV": 2.66, "layer_valence_top_at": "a point near k = (0.12, 0.1)", "layer_conduction_bottom_at": "M", "layer_ionisation_energy_eV": [5.47, 6.5], "layer_electron_affinity_eV": [3.27, 4.3], "layer_step_in_vacuum_level_eV": 1.03, "layer_magnetic_order": "none", "layer_thickness_between_outermost_nuclei_Å": 4.47, "layer_strain_when_freed_percent": 0.0, "layer_spacing_in_the_crystal_Å": 7.82, "shortest_contact_between_layers_Å": 3.93}, "structure": {"free_layer": {"layer_group_in_its_standard_setting": "p3m1", "cell": {"a": 3.554, "b": 3.554, "gamma": 120.0}, "columns": ["element", "x", "y", "height_Å"], "atoms": [["Al", 0.0, 0.0, -1.196], ["Si", 0.0, 0.0, 1.24], ["P", 0.6667, 0.3333, 2.235], ["S", 0.3333, 0.6667, -2.235]], "relaxed_in": "r²SCAN+rVV10"}, "bulk_crystal": {"cell": {"a": 3.554, "c": 7.82}, "sites": [["Al", "1a", 0, 0, 0], ["Si", "1a", 0, 0, 0.3121], ["P", "1b", "1/3", "2/3", 0.4399], ["S", "1c", "2/3", "1/3", 0.8691]], "relaxed_in": "r²SCAN+rVV10", "starting_structure": "a calculated one from the Alexandria database"}}, "ground_state": {"method": "r²SCAN+rVV10", "program": "dft", "energy_above_hull_meV_per_atom": 110, "magnetic_order": "none"}, "notes_on_the_results": {"notes": ["By an estimate from runs of rigid layers, the crystal would gain 1.3 meV/Å² by sliding its layers to another stacking.", "Where the edges lie is less sure than the gap, since other valleys may come close.", "The layer's gap in HSE06 isn't given, since that is set up only for a layer with a gap of its own whose two faces' vacuum levels differ by under 0.5 eV.", "The shortest contact between the crystal's layers is P–S, which may be partly a chemical bond, unlike those in the van der Waals crystals of our tests."]}, "run_times": {"this_property": ["r²SCAN+rVV10 single point, 7 runs (4 atoms): from 6 s to 9 s (both of those: 196 k-points) on 4 vCPUs (AMD EPYC), summing to 50 s.", "r²SCAN+rVV10 relaxation in a fixed cell, 2 runs (4 atoms, 49 k-points, cell with vacuum): 8 s (5 steps) and 9 s (4 steps) on 4 vCPUs (AMD EPYC).", "r²SCAN+rVV10 single point with band energies, 3 runs (4 atoms, 49 k-points, cell with vacuum): from 9 s (bands at 40 k-points) to 11 s (bands at 52 k-points) on 4 vCPUs (AMD EPYC), summing to 29 s.", "Together these used 6.4 vCPU-minutes."]}}